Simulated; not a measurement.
{"formula": "Cd4BeSe5", "space_group": "I-4", "property": "point defect", "of": {"defect": "N on Se's site", "site": ["Se", "8g", 0.085, 0.8198, 0.7844]}, "method": {"name": "HSE06 supercell at one k-point, with the atoms held where r²SCAN+rVV10 left them after a search in PBEsol, and corrected for its size", "program": "VASP 6.6.1, with our DFT code for the band gap and the permittivities, and pydefect 0.10.1 for the correction"}, "notes": ["Only the nearest neighbours are listed, so longer bonds may be left out.", "The remaining notes are on the crystal's structure and ground state.", "The gap in r²SCAN+rVV10 is typically 20 to 30% too narrow, by our tests."], "caution": "Some of these results are doubtful; see the notes after them.", "structure": {"cell": {"a": 9.291, "c": 5.929}, "sites": [["Cd", "8g", 0.1036, 0.2903, 0.4995], ["Be", "2a", 0, 0, 0], ["Se", "2c", 0, 0.5, 0.25], ["Se", "8g", 0.085, 0.8198, 0.7844]], "relaxed_in": "r²SCAN+rVV10", "starting_structure": "a calculated one, made by putting other elements into a structure from the Materials Project or the Crystallography Open Database and relaxing it with the learned potential PET-OMat"}, "values": {"host_band_gap_eV": 1.97, "stable_charges": [1, -1], "transition_levels": [{"charges": "+1/-1", "above_valence_band_eV": 0.35, "below_conduction_band_eV": 1.63}]}, "ground_state": {"method": "r²SCAN+rVV10", "program": "our DFT code", "energy_above_hull_meV_per_atom": 15, "magnetic_order": "none"}, "notes_on_the_results": {"notes": ["Charges from +1 to −1 were calculated, in a supercell of 50 atoms whose images lie 11.0 Å apart. There, at one mean-value k-point, away from Γ, VASP relaxed ten defect structures with PBEsol, and then, with r²SCAN+rVV10, the best at each charge that the defect held. A relaxation stops, often at its first step in the second functional, once it is predicted to gain under 4 meV more in the first or 8 meV in the second, and that gain is counted. One that runs out of steps may have up to 50 meV left. The size correction (after Kumagai and Oba) uses a static permittivity of 9.7 to 9.8 by axis. Of two sites it is on the one that is lowest at a charge of −1, by 0.53 eV in PBEsol. Its other charges were started only there, and on another site its levels may differ.", "VASP then ran HSE06 on three of the defect's structures and on the perfect cell, with the atoms held. Those are the states that were stable in r²SCAN or might become so, and the hybrid hasn't tested any other charge. The valence-band top is the perfect cell's highest level, moved by r²SCAN's step from its k-point to the true top, and the gap of 2.0 eV is HSE06's by our DFT code.", "As the Fermi level rises through the gap, the defect's charge goes from +1 to −1. (+1/−1) lies 0.35 eV above the valence-band top and 1.63 eV below the conduction-band bottom. It takes more than one electron at once (negative U), and there the charge 0 lies 0.26 eV higher by a hydrogen-like estimate.", "Counting from the valence-band top, the study from r²SCAN+rVV10's energies, in the same gap, has (+1/−1) at 0.13 eV.", "At a charge of −1, it has 1 Be at 1.62 Å and 3 Cd at 2.20 Å, where Se had 1 Be at 2.25 Å and 3 Cd at 2.64 Å. At a charge of +1, it has 1 Be at 1.64 Å, 1 Se at 1.99 Å and 2 Cd at 2.27 Å, where Se had 1 Be at 2.25 Å and 3 Cd at 2.64 Å (of which 1 Cd is now 4.26 Å away), and lies 0.9 Å off the site, and one Se atom has moved 0.9 Å towards the defect's site."], "on_the_method": {"known_error": "Only two deep acceptors' levels were checked, which were 0.06 and 0.13 eV deeper than measured."}}, "run_times": {"this_property": ["Our DFT code, r²SCAN single point, 2 runs (10 atoms): 8 s (32 k-points) and 23 s (160 k-points) on 4 vCPUs (AMD EPYC).", "Our DFT code, r²SCAN single point with band energies, 2 runs (10 atoms, 32 k-points): 9 s (bands at 3 k-points) and 19 s (bands at 42 k-points) on 4 vCPUs (AMD EPYC).", "Our DFT code, HSE06 single point (10 atoms, 45 k-points): 55 s on 16 vCPUs (AMD EPYC).", "Our DFT code, r²SCAN single point with band energies (10 atoms, 5×5×5 k-mesh, bands at 4 k-points): 18 s on 4 vCPUs (AMD EPYC).", "Our DFT code, r²SCAN DFPT Γ-point phonons, permittivity and Born charges with their ground state (10 atoms, 81 k-points, 192-point k-mesh for the density and further k-points of its own for the field's response): 1.8 min on 16 vCPUs (AMD EPYC).", "pydefect, finite-size charge corrections, 17 runs: 2 to 4 s each on 4 vCPUs (AMD EPYC), summing to 40 s.", "Its runs, timed or not, include those on the perfect crystal, and the semilocal search for the defect's structures."]}}